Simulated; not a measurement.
{"series": "Knocking Cl off Ge(100)-(2×1), with one Cl on each dimer atom, from atom 75", "what_changes": "the kick's angle from the normal, at one azimuth", "about": "These values are gathered from the members' own records, and the series may have further members that aren't given here. A pair of members is compared in the methods that have both. The methods disagree on it if two put it in opposite orders, each by more than any stated margin, and it's otherwise too close to tell if one is within that margin. Signs are counted likewise. A percentage is null where the mean size is within the margin. Agreement between methods doesn't show that they're right.", "quantities": [{"quantity": "the least kick that takes it off, in eV", "methods_and_checks": ["Molecular dynamics in r²SCAN in VASP, on few k-points, with each threshold found to within 3%. Where surfaces are compared, each has one site, chosen for its few bonds to the host, and beside a foreign atom if any is. It needn't be the easiest site. A group's atoms all get the same velocity, and the threshold for a recoil of just one of them could be quite different. A sample was searched again in other functionals. Three thresholds in r²SCAN were checked against electron-beam damage. A threshold's largest part is the energy to free an atom, which was checked by 24 elements' cohesive energies, without zero-point or spin–orbit terms. In r²SCAN those are a mean of 0.36 eV (6%) off, and the differences between elements 0.51 eV (25%), of which 94% have the right sign. The three thresholds meet the marks that were set beforehand, but those differences miss theirs, of 20%, so a comparison between elemental solids is rough."], "members": [{"member": "0°", "r²SCAN": 3.98}, {"member": "25°", "r²SCAN": 4.47}, {"member": "50°", "note": "Its own record lists doubts.", "r²SCAN": 4.78}]}, {"quantity": "the frozen removal energy, in eV", "methods_and_checks": ["In VASP, on few k-points. The energy to take the kicked atoms far away with every atom frozen, theirs and the slab's, as single points on the r²SCAN structure. The slab and the free atoms are each neutral, and each the lowest that a few starting spins led to. The other methods start from r²SCAN's electronic states, and only rVV10 has long-range dispersion. Nothing relaxes, so it's more than a desorption energy. It can't be measured."], "members": [{"member": "0°", "r²SCAN": 3.52, "r²SCAN+rVV10": 3.63, "PBEsol": 3.77, "RPBE": 3.24, "HSE06": 3.5}, {"member": "25°", "r²SCAN": 3.52, "r²SCAN+rVV10": 3.63, "PBEsol": 3.77, "RPBE": 3.24, "HSE06": 3.5}, {"member": "50°", "note": "Its own record lists doubts.", "r²SCAN": 3.52, "r²SCAN+rVV10": 3.63, "PBEsol": 3.77, "RPBE": 3.24, "HSE06": 3.5}], "agreement": {"margin": 0.1, "all methods": {"on_each_member's_sign": {"agree": 3, "disagree": 0}, "on_each_pair's_order": {"agree": 0, "disagree": 0, "too_close_to_tell": 3}}, "r²SCAN+rVV10 against r²SCAN": {"on_each_member's_sign": {"agree": 3, "disagree": 0}, "on_each_pair's_order": {"agree": 0, "disagree": 0, "too_close_to_tell": 3}, "mean_difference": 0.11, "mean_absolute_difference_as_percent_of_the_mean_size": 3.1, "mean_absolute_difference_in_changes_between_members_as_percent_of_their_mean_size": null}, "PBEsol against r²SCAN": {"on_each_member's_sign": {"agree": 3, "disagree": 0}, "on_each_pair's_order": {"agree": 0, "disagree": 0, "too_close_to_tell": 3}, "mean_difference": 0.25, "mean_absolute_difference_as_percent_of_the_mean_size": 7.1, "mean_absolute_difference_in_changes_between_members_as_percent_of_their_mean_size": null}, "RPBE against r²SCAN": {"on_each_member's_sign": {"agree": 3, "disagree": 0}, "on_each_pair's_order": {"agree": 0, "disagree": 0, "too_close_to_tell": 3}, "mean_difference": -0.28, "mean_absolute_difference_as_percent_of_the_mean_size": 8.0, "mean_absolute_difference_in_changes_between_members_as_percent_of_their_mean_size": null}, "HSE06 against r²SCAN": {"on_each_member's_sign": {"agree": 3, "disagree": 0}, "on_each_pair's_order": {"agree": 0, "disagree": 0, "too_close_to_tell": 3}, "mean_difference": -0.02, "mean_absolute_difference_as_percent_of_the_mean_size": 0.6, "mean_absolute_difference_in_changes_between_members_as_percent_of_their_mean_size": null}}}]}